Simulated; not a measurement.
{"formula": "ZnNi9O10", "space_group": "P-1", "property": "relaxed structure and formation energy", "method": {"name": "r²SCAN+U (U = 2.4 eV on Ni)", "program": "dft", "known_error": "On oxides and halides with a U in our tests, it missed measured formation enthalpies by 0.03 eV per atom and volumes by 1% on average. Its competing phases and elements may have used any of our builds. Put on one zero, their energies agreed within 0.13 meV per atom in nine of ten, but about one magnetic run in fifty ended in another state."}, "notes": ["A learned potential took the relaxation's first steps, and DFT finished it. No distortion of lower symmetry was looked for, except any that an order of spins or orbitals brings, so the crystal may be unstable against one.", "The hull is built from a list of measured and predicted phases of these elements, in the same method. Most of those were relaxed by a learned potential and then loosely by DFT, which in a few left the potential's cell as it was.", "The energies of the metals with a U, and of O₂, F₂ and Cl₂, each have a shift that is fitted to measured formation enthalpies.", "A label such as Ni1 counts that element's sites, in the structure's order.", "The formation energy is relative to hcp Zn, Ni's fitted energy and O₂'s fitted energy.", "Our list of phases has no other structure of this formula, so none was compared.", "The relaxed crystal is itself among the listed phases, one from the Materials Project.", "In our tests on oxides of divalent Mn or Ni, the gap in r²SCAN with a U was mostly too narrow, by up to 1.8 eV.", "r²SCAN+U can choose the wrong magnetic order, or give one to a crystal that really has none."], "caution": "Some of these results are doubtful; see the notes after them.", "structure": {"cell": {"a": 5.137, "b": 5.924, "c": 6.625, "alpha": 102.82, "beta": 97.42, "gamma": 106.81}, "sites": [["Zn", "1a", 0, 0, 0], ["Ni", "1c", 0, 0.5, 0], ["Ni", "2i", 0.2002, 0.4004, 0.4005], ["Ni", "2i", 0.2008, 0.8998, 0.3998], ["Ni", "2i", 0.3988, 0.3, 0.7992], ["Ni", "2i", 0.3998, 0.7996, 0.7998], ["O", "2i", 0.0995, 0.4504, 0.7002], ["O", "2i", 0.1006, 0.9493, 0.6976], ["O", "2i", 0.3017, 0.3524, 0.101], ["O", "2i", 0.3025, 0.849, 0.1009], ["O", "2i", 0.5002, 0.7497, 0.5009]], "relaxed_in": "r²SCAN+U (U = 2.4 eV on Ni)", "before_relaxation": {"source": "a calculated one from the Materials Project", "space_group": "P-1", "cell": {"a": 5.193, "b": 5.995, "c": 6.714, "alpha": 102.91, "beta": 97.48, "gamma": 106.77}, "sites": [["Zn", "1a", 0, 0, 0], ["Ni", "1c", 0, 0.5, 0], ["Ni", "2i", 0.2003, 0.4007, 0.4012], ["Ni", "2i", 0.2005, 0.8998, 0.4003], ["Ni", "2i", 0.4002, 0.3002, 0.7991], ["Ni", "2i", 0.4003, 0.7995, 0.7994], ["O", "2i", 0.0992, 0.4503, 0.7005], ["O", "2i", 0.1006, 0.9489, 0.6962], ["O", "2i", 0.3034, 0.354, 0.1015], ["O", "2i", 0.3038, 0.8485, 0.1007], ["O", "2i", 0.4999, 0.75, 0.5011]]}}, "values": {"formation_energy_eV_per_atom": -1.268, "energy_above_hull_meV_per_atom": 13, "band_gap_eV": 3.04, "density_g_per_cm3": 6.8, "volume_Å3_per_atom": 9.21, "magnetic_order": "ferrimagnetic", "kind_of_order_is_decided_in_this_method": true, "net_moment_μB_per_formula_unit": 2.0, "dimensions_of_bonding": 3, "is_polar": false, "nearest_neighbours_Å": {"Ni–O": 2.08, "Zn–O": 2.11}, "neighbours": {"Zn": "6 O at 2.11 Å [ZnO₆ octahedron]", "Ni1, Ni2, Ni3, Ni4 and Ni5": "6 O at 2.08 to 2.10 Å [NiO₆ octahedron]", "O1 and O5": "6 Ni at 2.09 to 2.10 Å", "O2, O3 and O4": "5 Ni at 2.08 to 2.10 Å and 1 Zn at 2.11 Å"}, "shortest_distances_of_other_pairs_Å": {"Ni–Ni": 2.95, "Zn–Ni": 2.96}, "lowest_mixture_of_other_formulas": [{"formula": "NiO", "space_group": "Fm-3m", "share_of_atoms": 0.9, "formation_energy_eV_per_atom": -1.234, "structure_is_from": "the Materials Project"}, {"formula": "ZnO", "space_group": "P6_3mc", "share_of_atoms": 0.1, "formation_energy_eV_per_atom": -1.71, "structure_is_from": "the Materials Project"}], "energy_above_that_mixture_meV_per_atom": 13}, "notes_on_the_results": {"notes": ["Through its 6 O, Zn shares edges with 12 Ni, and corners with 6 Ni. Through its 6 O, each Ni shares edges with 1 to 2 Zn and 10 to 11 Ni, and corners with 0 to 2 Zn and 4 to 6 Ni (Ni–O–Ni 179 to 180°).", "Occupations of the d shells' natural orbitals, out of 1 for each spin, with U = 2.4 eV on Ni: Ni1, majority 1.00 × 3, 0.99 × 2 and minority 1.00 × 3, 0.16 × 2; Ni2, majority 1.00 × 3, 0.99 × 2 and minority 1.00 × 3, 0.16 × 2; Ni3, majority 1.00 × 3, 0.99 × 2 and minority 1.00 × 3, 0.16 × 2; Ni4, majority 1.00 × 3, 0.99 × 2 and minority 1.00 × 3, 0.16, 0.15. Other sites are left out.", "Whether the band gap is direct is left open, since the calculated cell is nearly 10 copies of a smaller one, whose bands it folds together."]}, "run_times": {"relaxation_and_ground_state": ["The learned potential PET-OMat, first guess at the structure, which DFT may not use (20 atoms): 13 s on 4 vCPUs (Intel Xeon).", "r²SCAN+U single point, 2 runs (20 atoms, 60 k-points): 15 s (light settings) and 20 s (spin-polarised) on 4 vCPUs (AMD EPYC).", "r²SCAN+U single point, 59 runs (spin-polarised): from 8 s (20 atoms, 60 k-points, light settings) to 27 s (20 atoms, 240 k-points) on 16 vCPUs (AMD EPYC), summing to 14 min.", "r²SCAN+U relaxation (20 atoms, 60 k-points, spin-polarised, 5 steps): 56 s on 4 vCPUs (Intel Xeon 6975P-C).", "r²SCAN+U relaxation (20 atoms, 60 k-points, spin-polarised, 5 steps): 19 s on 16 vCPUs (AMD EPYC).", "r²SCAN+U single point with band energies, 2 runs (20 atoms, 240 k-points, spin-polarised): 32 s (bands at 29 k-points) and 41 s (bands at 204 k-points) on 16 vCPUs (AMD EPYC).", "Together these used 4.4 vCPU-hours."]}}